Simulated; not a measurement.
{"formula": "AgAsS2", "space_group": "Cc", "property": "spin–orbit splittings at the band edges", "method": {"name": "r²SCAN with spin–orbit coupling", "program": "dft", "known_error": "In our tests on 11 semiconductors with no atom heavier than tellurium, r²SCAN's split-off energies were typically 5% under the measured ones (in Carrier and Wei, arXiv:cond-mat/0403409), while its gaps are usually too narrow, and its spin splittings have had only one test against measurement (Sakano et al., arXiv:1205.3005)."}, "notes": ["The bands, and so the gap, were made self-consistent with spin–orbit coupling, with no atom moved.", "Coordinates of k are in the reciprocal axes of the conventional cell.", "The remaining notes are on the crystal's structure and ground state.", "r²SCAN puts Cu's and Ag's filled d levels too high, so such a compound's gap is typically 0.6 to 1.1 eV too narrow, and can close."], "caution": "The crystal's structure or ground state is in some doubt; see the notes after the results.", "values": {"r²SCAN_gap_without_the_coupling_eV": 1.37, "r²SCAN_gap_with_the_coupling_eV": 1.35, "valence_top_at": "zone-boundary point k = (0, 1, 0)", "conduction_bottom_at": "near k = (0.08, 0, 0.08)", "valence_spin_splitting_meV": 0, "valence_spin_splitting_coefficient_α_eV_Å": "under 0.05", "conduction_spin_splitting_meV": 11}, "measured": ["Measured on AgAsS2 (C2/c): band gap 1.95 eV (powder, diffuse reflectance absorption edge).", "Measured on AgAsS2 (phase not stated): band gap 2.11 eV (295 K, indirect, polarization parallel to crystal axis, indirect absorption edge)."], "structure": {"cell": {"a": 7.838, "b": 7.603, "c": 6.337, "beta": 115.27}, "sites": [["Ag", "4a", 0, 0.1223, 0], ["As", "4a", 0.0036, 0.3744, 0.5132], ["S", "4a", 0.3304, 0.3427, 0.0483], ["S", "4a", 0.3437, 0.0998, 0.6035]], "relaxed_in": "r²SCAN", "starting_structure": "a calculated one from the Alexandria database"}, "ground_state": {"method": "r²SCAN", "program": "dft", "energy_above_hull_meV_per_atom": 27, "magnetic_order": "none"}, "notes_on_the_results": {"notes": ["Without the coupling, neither edge is a threefold level that lies clear of the other bands, so no split-off energy is given.", "Spins at the valence edge: the band's two branches lie within 1 meV of each other. Near the zone-boundary point k = (0, 1, 0) they have no splitting that is linear in k, or one with a coefficient under 0.05 eV Å. The fit gives about 0.038, which is too small to be resolved here.", "Spins at the conduction edge: the band's two branches lie 11 meV apart. The edge lies 0.140 Å⁻¹ from Γ, where time reversal makes them meet, and 59 meV lower than the band there. That is more than the splitting, so the edge has been moved by something else, and no linear coefficient describes it. Close to Γ the band's branches part by 2αk, with α of 0.06 eV Å roughly along [1 0 1], under 0.05 along [0 1 0], and next to nothing at right angles to both, which doesn't count as the edge's.", "The remaining notes are on the crystal's structure and ground state.", "The crystal's relaxation began in space group P1 with 8 atoms in the primitive cell, and ended within 0.03 Å of the higher symmetry of space group Cc.", "The crystal lies 27 meV per atom above another structure of this formula, a measured one (COD 9008166) in space group R-3."]}, "run_times": {"this_property": ["r²SCAN+SOC single point with band energies (8 atoms, 72 k-points, with a search for the band edges over many further k-points): 29 s on 16 vCPUs (AMD EPYC)."]}}